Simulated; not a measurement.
{"material": "CuZn(110) on Ta₂Si(101) (CuAl₂ structure)", "family": "metal films on silicides and a germanide", "design": {"metal": "CuZn(110)", "substrate": "Ta2Si(101)"}, "interface": "CuZn(110) on Ta₂Si(101) (CuAl₂ structure)", "metal_structure": "caesium chloride", "model": "A clean film on a clean face, at 0 K. It is strained to a common cell with at least six of its atoms to a layer, and never to a smaller one or a multiple of that, even where the two lattices match, so it usually meets the face at many different sites. The work of adhesion is the work to part them, or twice the metal's surface energy if that is less. The contact angle follows from it by the Young–Dupré equation.", "method": "r²SCAN+rVV10 with PAW at 450 eV, in the DFT code. The learned potential PET-MAD searched for the face's reconstruction and the film's placing, and DFT relaxed the lowest that it found, with the ceramic's lower half held and the film's outer layers rigid. There is no dipole correction. Each material's crystal and surface energy, and an insulator's band edges, were calculated once beforehand, and aren't among this design's timed runs.", "check_against_measurements": {"summary": "No measurement of wetting was found for these crystals, so the values are unchecked. On insulating oxides and halides, the same method's changes were 0.73 J/m² off, against 0.84 for predicting none.", "properties": {}}, "warnings": ["The film is perfectly ordered, and none of its elements is let gather at a face. Its contact angle is only formal."], "work_of_adhesion_J_per_m2": 3.23, "work_to_part_J_per_m2": 3.77, "work_to_part_before_sides_relax_J_per_m2": 4.46, "work_to_part_by_PET_MAD_J_per_m2": 3.24, "given_back_as_sides_relax_J_per_m2": {"film": 0.58, "ceramic": 0.11}, "contact_angle_degrees": 0, "metal_surface_energy_J_per_m2": 1.61, "ceramic_surface_energy_mean_of_both_faces_J_per_m2": 3.06, "first_layer_above_highest_ceramic_atom_angstrom": 1.81, "first_layer_to_nearest_ceramic_atom": {"Cu–Ta": {"least_angstrom": 2.61, "mean_angstrom": 2.67, "film_atoms": 4, "film_atoms_near_the_least": 4, "near_means_within_angstrom": 0.35}, "Cu–Si": {"least_angstrom": 2.3, "mean_angstrom": 2.67, "film_atoms": 4, "film_atoms_near_the_least": 2, "near_means_within_angstrom": 0.35}, "Zn–Ta": {"least_angstrom": 2.66, "mean_angstrom": 2.72, "film_atoms": 4, "film_atoms_near_the_least": 4, "near_means_within_angstrom": 0.35}, "Zn–Si": {"least_angstrom": 2.41, "mean_angstrom": 2.68, "film_atoms": 4, "film_atoms_near_the_least": 2, "near_means_within_angstrom": 0.35}}, "in_the_top_angstrom_of_a_cell_of_the_bare_face": "1 Si and 2 Ta", "area_angstrom2": 48.9, "film_principal_strains": [0.0599, -0.0336], "angle_as_laid_between_film_shortest_in_plane_bond_and_face_shortest_repeat_degrees": 0.0, "k_mesh": [5, 3, 1], "crystals": ["Ta₂Si is indexed in I4/mcm, with a = 6.153 Å, c = 5.041 Å, as DFT relaxed it. It started from the Materials Project's entry mp-2783, which PET-MAD relaxed first.", "CuZn is indexed in Pm-3m, with a = 2.906 Å, as DFT relaxed it. It started from the Crystallography Open Database's entry 9008814, which PET-MAD relaxed first."], "structure_relaxed_by_PET_MAD": {"cell_angstrom": [[5.028, 0.0, 0.0], [2.502, 9.734, 0.0], [0.0, 0.0, 29.263]], "elements": ["Ta", "Ta", "Si", "Si", "Ta", "Ta", "Ta", "Ta", "Si", "Si", "Ta", "Ta", "Ta", "Ta", "Si", "Si", "Ta", "Ta", "Ta", "Ta", "Si", "Si", "Ta", "Ta", "Ta", "Ta", "Si", "Si", "Ta", "Ta", "Ta", "Ta", "Si", "Si", "Ta", "Ta", "Zn", "Zn", "Zn", "Zn", "Cu", "Cu", "Cu", "Cu", "Zn", "Zn", "Zn", "Zn", "Cu", "Cu", "Cu", "Cu", "Zn", "Zn", "Zn", "Zn", "Cu", "Cu", "Cu", "Cu", "Zn", "Zn", "Zn", "Zn", "Cu", "Cu", "Cu", "Cu"], "positions_angstrom": [[4.283, 3.185, 5.583], [3.02, 8.052, 5.583], [1.822, 2.457, 5.5], [5.587, 7.324, 5.5], [3.151, 0.211, 6.112], [1.888, 5.078, 6.112], [0.558, 0.839, 7.254], [4.323, 5.706, 7.254], [5.666, 3.444, 7.668], [4.403, 8.31, 7.668], [3.126, 2.754, 7.96], [6.89, 7.62, 7.96], [3.117, 0.24, 9.278], [1.854, 5.107, 9.278], [4.363, 4.405, 9.57], [3.1, 9.272, 9.57], [0.628, 2.134, 9.935], [4.392, 7.001, 9.935], [3.062, 2.754, 11.176], [6.834, 7.613, 11.175], [4.389, 0.498, 11.556], [3.128, 5.354, 11.572], [5.633, 4.635, 11.899], [4.366, 9.505, 11.892], [0.62, 2.163, 13.176], [4.407, 7.03, 13.161], [3.108, 1.435, 13.459], [1.864, 6.297, 13.475], [3.201, 4.043, 13.865], [6.988, 8.917, 13.809], [5.639, 4.71, 15.193], [4.389, 9.556, 15.158], [1.876, 2.395, 15.617], [5.719, 7.286, 15.542], [4.43, 1.653, 15.617], [3.237, 6.563, 15.623], [3.341, 3.95, 16.73], [5.73, 0.842, 17.844], [4.499, 8.25, 17.639], [6.833, 5.751, 17.755], [5.691, 3.365, 17.597], [3.153, 0.864, 17.788], [7.064, 8.868, 16.557], [4.405, 5.733, 17.91], [5.465, 4.555, 19.763], [7.047, 2.247, 19.605], [6.742, 9.368, 19.648], [8.267, 7.094, 19.624], [4.502, 2.197, 19.595], [9.29, 9.477, 19.794], [5.744, 7.063, 19.674], [7.993, 4.542, 19.687], [3.771, 3.372, 21.708], [5.66, 0.939, 21.708], [5.022, 8.239, 21.708], [6.911, 5.806, 21.708], [6.285, 3.372, 21.708], [3.146, 0.939, 21.708], [7.536, 8.239, 21.708], [4.397, 5.806, 21.708], [5.341, 4.589, 23.763], [7.23, 2.155, 23.763], [6.592, 9.456, 23.763], [8.48, 7.022, 23.763], [4.716, 2.155, 23.763], [9.106, 9.456, 23.763], [5.966, 7.022, 23.763], [7.855, 4.589, 23.763]]}, "structure_relaxed_by_DFT": {"cell_angstrom": [[5.028, 0.0, 0.0], [2.502, 9.734, 0.0], [0.0, 0.0, 29.263]], "elements": ["Ta", "Ta", "Si", "Si", "Ta", "Ta", "Ta", "Ta", "Si", "Si", "Ta", "Ta", "Ta", "Ta", "Si", "Si", "Ta", "Ta", "Ta", "Ta", "Si", "Si", "Ta", "Ta", "Ta", "Ta", "Si", "Si", "Ta", "Ta", "Ta", "Ta", "Si", "Si", "Ta", "Ta", "Zn", "Zn", "Zn", "Zn", "Cu", "Cu", "Cu", "Cu", "Zn", "Zn", "Zn", "Zn", "Cu", "Cu", "Cu", "Cu", "Zn", "Zn", "Zn", "Zn", "Cu", "Cu", "Cu", "Cu", "Zn", "Zn", "Zn", "Zn", "Cu", "Cu", "Cu", "Cu"], "positions_angstrom": [[4.283, 3.185, 5.583], [3.02, 8.052, 5.583], [1.822, 2.457, 5.5], [5.587, 7.324, 5.5], [3.151, 0.211, 6.112], [1.888, 5.078, 6.112], [0.558, 0.839, 7.254], [4.323, 5.706, 7.254], [5.666, 3.444, 7.668], [4.403, 8.31, 7.668], [3.126, 2.754, 7.96], [6.89, 7.62, 7.96], [3.117, 0.24, 9.278], [1.854, 5.107, 9.278], [4.363, 4.405, 9.57], [3.1, 9.272, 9.57], [0.628, 2.134, 9.935], [4.392, 7.001, 9.935], [3.092, 2.755, 11.192], [6.86, 7.618, 11.195], [4.385, 0.499, 11.555], [3.123, 5.358, 11.563], [5.63, 4.666, 11.874], [4.366, 9.533, 11.868], [0.599, 2.153, 13.183], [4.377, 7.016, 13.171], [3.083, 1.441, 13.474], [1.836, 6.306, 13.486], [3.152, 4.039, 13.834], [6.928, 8.916, 13.805], [5.62, 4.684, 15.166], [4.361, 9.543, 15.144], [1.852, 2.368, 15.615], [5.674, 7.25, 15.561], [4.405, 1.698, 15.608], [3.192, 6.6, 15.617], [3.276, 3.998, 16.676], [5.702, 0.84, 17.78], [4.498, 8.283, 17.608], [6.816, 5.8, 17.731], [5.661, 3.395, 17.542], [3.111, 0.904, 17.731], [6.978, 8.88, 16.538], [4.402, 5.75, 17.836], [5.462, 4.577, 19.706], [7.003, 2.254, 19.551], [6.717, 9.386, 19.579], [8.257, 7.102, 19.556], [4.456, 2.24, 19.486], [9.265, 9.494, 19.74], [5.725, 7.08, 19.621], [7.994, 4.534, 19.611], [3.765, 3.393, 21.643], [5.654, 0.959, 21.643], [5.016, 8.26, 21.643], [6.904, 5.826, 21.643], [6.279, 3.392, 21.643], [3.14, 0.959, 21.643], [7.53, 8.259, 21.643], [4.39, 5.826, 21.643], [5.335, 4.609, 23.698], [7.223, 2.176, 23.698], [6.585, 9.476, 23.698], [8.474, 7.043, 23.698], [4.709, 2.176, 23.698], [9.1, 9.476, 23.698], [5.96, 7.043, 23.698], [7.849, 4.609, 23.698]]}, "work_of_adhesion_is_capped": "The calculated work to part is larger than the metal's own work of cohesion, so the work of adhesion is the latter. The work to part is the interface's, and a margin of under about 0.1 J/m² doesn't settle which would break first.", "run_times": ["search of a film's placings with PET-MAD (68 atoms): 58 s on 16 vCPUs (AMD EPYC).", "r²SCAN+rVV10 relaxation of a slab, 5 runs (32 to 68 atoms): 41 to 465 s each on 16 vCPUs (AMD EPYC, Intel Xeon)."]}